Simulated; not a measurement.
{"formula": "Cu2InAlSe4", "space_group": "I-42m", "property": "point defect", "of": {"defect": "Mg on Cu's site"}, "method": {"name": "HSE06 supercell at one k-point, with the atoms held where r²SCAN left them after a search in PBEsol, and corrected for its size", "program": "VASP 6.6.1, with our DFT code for the band gap and the permittivities, and pydefect 0.10.1 for the correction"}, "notes": ["Only the nearest neighbours are listed, so longer bonds may be left out.", "A shallow level's depth isn't the hybrid's own, since the model takes its mass and permittivity from the study in r²SCAN.", "The remaining notes are on the crystal's structure and ground state.", "r²SCAN puts Cu's and Ag's filled d levels too high, so such a compound's gap is typically 0.6 to 1.1 eV too narrow, and can close."], "caution": "Some of these results are doubtful; see the notes after them.", "values": {"host_band_gap_eV": 1.18, "stable_charges": [1, 0], "transition_levels": [{"charges": "+1/0", "above_valence_band_eV": 1.16, "below_conduction_band_eV": 0.01, "kind": "shallow donor"}]}, "structure": {"cell": {"a": 5.694, "c": 11.354}, "sites": [["Cu", "4d", 0, 0.5, 0.25], ["In", "2a", 0, 0, 0], ["Al", "2b", 0, 0, 0.5], ["Se", "8i", 0.2341, 0.2341, 0.3673]], "relaxed_in": "r²SCAN", "starting_structure": "a calculated one from the Alexandria database"}, "ground_state": {"method": "r²SCAN", "program": "our DFT code", "energy_above_hull_meV_per_atom": 5, "magnetic_order": "none"}, "notes_on_the_results": {"notes": ["Charges from +1 to −1 were calculated, in a supercell of 48 atoms whose images lie 10.6 Å apart. There, at one mean-value k-point, away from Γ, VASP relaxed ten defect structures with PBEsol, and then, with r²SCAN, the best at each charge that the defect held. A relaxation stops, often at its first step in the second functional, once it is predicted to gain under 4 meV more in the first or 8 meV in the second, and that gain is counted. One that runs out of steps may have up to 50 meV left. The size correction (after Kumagai and Oba) uses a static permittivity of 9.9 to 10.8 by axis, from our DFT code's perturbation theory with r²SCAN. That functional gives this crystal a direct gap of only 0.43 eV, so the permittivity is a rough one, from a coarse k-mesh that avoids the points of high symmetry.", "VASP then ran HSE06 on two of the defect's structures and on the perfect cell, with the atoms held. Those are the states that were stable in r²SCAN or might become so, and the hybrid hasn't tested any other charge. The valence-band top is the perfect cell's highest level, moved by r²SCAN's step from its k-point to the true top, and the gap of 1.2 eV is HSE06's by our DFT code.", "As the Fermi level rises through the gap, the defect's charge goes from +1 to 0. (+1/0) is shallow: no deeper state of its electron was found, and a hydrogen-like model with a calculated band mass of 0.12 free-electron masses binds it by roughly 0.015 eV. No negative state was found to be stable in the gap.", "Counting from the valence-band top, the study from r²SCAN's energies, in the same gap, has (+1/0) shallow, about 0.015 eV from the conduction-band bottom by a hydrogen-like model.", "At a charge of +1, it has 4 Se at 2.53 Å, where Cu had 4 Se at 2.42 Å.", "In HSE06 some of the charge is in a band at a charge of 0, so that state is left out.", "At a charge of −1 the extra electrons spread widely from each of the search's usual starting structures that settled in PBEsol, whose conduction band lies too low. So three distorted starting structures were relaxed again at a k-point where that band lies 0.36 eV higher. The lowest structure that kept those electrons localised was relaxed in r²SCAN at the usual k-point, and kept them there too.", "These further numbers aren't settled. A state at a charge of 0 isn't counted, since some of the charge is in a band. If it is counted, then by HSE06's own states, at +1 and 0, (+1/0) lies 0.58 eV inside the conduction band. The energy of so spread an electron depends on the cell. At its one k-point, the perfect crystal's lowest empty level lies 0.89 eV above the conduction-band bottom, and the electron gains up to 0.12 eV by exchange with itself.", "Another form of this crystal is 1 meV per atom lower, so this one may be unstable to a distortion that this supercell can't hold."], "on_the_method": {"known_error": "Twenty donors' levels were 0.13 eV from measured ones on average, but the eight deeper than 0.1 eV were 0.3 off and the worst 1.2."}}, "run_times": {"this_property": ["Our DFT code, r²SCAN single point (8 atoms, 75 k-points): 9 s on 4 vCPUs (Intel Xeon).", "Our DFT code, HSE06 single point with band energies (8 atoms, 75 k-points, bands at 1 k-point): 45 s on 16 vCPUs (Intel Xeon).", "Our DFT code, r²SCAN single point with band energies (8 atoms, 5×5×5 k-mesh, bands at 4 k-points): 9 s on 4 vCPUs (Intel Xeon).", "Our DFT code, r²SCAN DFPT permittivity and Born charges with their ground state (8 atoms, 75 k-points): 17 min on 4 vCPUs (Intel Xeon).", "Our DFT code, r²SCAN DFPT Γ-point phonons with their ground state (8 atoms, 75 k-points): 16 min on 16 vCPUs (Intel Xeon).", "pydefect, finite-size charge corrections, 12 runs: 2 to 4 s each on 4 vCPUs, summing to 34 s.", "Its runs, timed or not, include those on the perfect crystal, and the semilocal search for the defect's structures."]}}